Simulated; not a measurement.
{"formula": "Cs2NaAsO4", "space_group": "P2_1/m", "property": "Seebeck coefficient against doping and temperature", "of": {"carriers": "holes"}, "method": {"name": "Boltzmann equation at a constant relaxation time, on HSE06's bands with spin–orbit coupling, as our own script fitted them to its levels and r²SCAN's", "program": "The DFT code and BoltzTraP2 26.3.1", "known_error": "In our only tests with gaps over 1 eV in r²SCAN, on three oxides and TiCoSb, whose gaps reach 2.2 eV, it fell short of all 14 measured coefficients, typically by a third."}, "notes": ["BoltzTraP2 interpolated the bands from 133 k-points that symmetry leaves distinct, and misses further points near the edges by about 2 meV.", "Each mass is that of one parabolic band with as many holes and the same conductivity or Seebeck coefficient.", "The values without an axis are for grains of all orientations side by side. In so low a symmetry the axes are the conductivity's principal ones, which are found anew at each doping and temperature.", "While one sign of carrier conducts, the coefficient depends on how the relaxation time changes with energy, and not on its length. The second set of values has scattering in proportion to the density of states, which in doped crystals missed measurements by more, nearly always falling short, and sometimes had the wrong sign.", "Doping only moves the Fermi level in the static crystal's bands, which is crude at 10²¹ per cm³. Phonon drag and polarons are left out, and whether the crystal can be so doped or so heated isn't calculated.", "The remaining notes are on the crystal's structure and ground state.", "The gap in r²SCAN is typically 20 to 30% too narrow, by our tests."], "caution": "Some of these results are doubtful; see the notes after them.", "values": {"net_doping_per_cm3": [1e+18, 1e+19, 1e+20, 1e+21], "seebeck_coefficient_microvolt_per_K": {"300 K": [762, 563, 366, 180], "600 K": [848, 650, 452, 257], "900 K": [881, 683, 485, 287]}, "seebeck_coefficient_with_scattering_by_density_of_states_microvolt_per_K": {"300 K": [705, 506, 309, 120], "600 K": [801, 602, 404, 211], "900 K": [851, 653, 455, 259]}, "seebeck_coefficient_by_axis_microvolt_per_K": {"best conducting": {"300 K": [750, 551, 354, 161], "600 K": [833, 634, 436, 241], "900 K": [872, 673, 475, 277]}, "second": {"300 K": [770, 572, 378, 225], "600 K": [882, 683, 485, 288], "900 K": [900, 702, 503, 304]}, "third": {"300 K": [879, 680, 480, 256], "600 K": [876, 677, 479, 280], "900 K": [894, 696, 498, 299]}}, "conductivity_over_relaxation_time_1e18_per_ohm_m_s": {"300 K": [0.0037, 0.037, 0.36, 3.2], "600 K": [0.0023, 0.023, 0.23, 2.1], "900 K": [0.0017, 0.017, 0.17, 1.6]}, "conductivity_over_relaxation_time_by_axis_1e18_per_ohm_m_s": {"best conducting": {"300 K": [0.0084, 0.084, 0.83, 7.1], "600 K": [0.0046, 0.046, 0.45, 4.2], "900 K": [0.0032, 0.032, 0.32, 3.0]}, "second": {"300 K": [0.002, 0.02, 0.19, 1.7], "600 K": [0.0016, 0.016, 0.16, 1.5], "900 K": [0.0013, 0.013, 0.13, 1.3]}, "third": {"300 K": [0.0007, 0.007, 0.07, 0.75], "600 K": [0.00071, 0.0071, 0.071, 0.69], "900 K": [0.00057, 0.0058, 0.057, 0.56]}}, "fermi_level_below_the_valence_band_top_eV": {"300 K": [-0.17, -0.11, -0.05, 0.01], "600 K": [-0.41, -0.29, -0.17, -0.05], "900 K": [-0.66, -0.49, -0.31, -0.12]}, "conductivity_mass_in_electron_masses": {"300 K": [7.6, 7.6, 7.7, 8.9], "600 K": [12, 12, 12, 13], "900 K": [17, 17, 17, 17]}, "seebeck_mass_in_electron_masses": {"300 K": [8.0, 8.0, 8.0, 8.1], "600 K": [7.8, 7.8, 7.8, 7.7], "900 K": [6.7, 6.7, 6.7, 6.6]}, "highest_power_factor_over_relaxation_time_1e10_W_per_m_K2_s": {"300 K": 10, "600 K": 14, "900 K": 13}, "doping_at_that_power_factor_per_cm3": {"300 K": 1e+21, "600 K": 1e+21, "900 K": 1e+21}, "seebeck_coefficient_at_that_power_factor_microvolt_per_K": {"300 K": 180, "600 K": 257, "900 K": 287}, "gap_of_these_bands_eV": 5.62}, "structure": {"cell": {"a": 6.052, "b": 6.158, "c": 8.29, "beta": 92.25}, "sites": [["Cs", "2e", 0.1639, 0.25, 0.1878], ["Cs", "2e", 0.7017, 0.25, 0.4934], ["Na", "2e", 0.6389, 0.25, 0.9775], ["As", "2e", 0.2132, 0.25, 0.7613], ["O", "2e", 0.2023, 0.25, 0.5567], ["O", "2e", 0.9526, 0.25, 0.8306], ["O", "4f", 0.3543, 0.0283, 0.8325]], "relaxed_in": "r²SCAN", "starting_structure": "a measured one from the Crystallography Open Database"}, "ground_state": {"method": "r²SCAN", "program": "dft", "energy_above_hull_meV_per_atom": 0, "magnetic_order": "none"}, "notes_on_the_results": {"notes": ["The holes are so heavy that they may hop rather than move in bands, which the calculation assumes.", "The bands are r²SCAN's, corrected by a fit to HSE06's own levels at 36 k-points. Near the edges the fit misses a point that is left out of it by about 2 meV, on average.", "The bands have a gap of 5.62 eV, against a gap of 4.61 eV in r²SCAN with spin–orbit coupling.", "Within 0.3 eV of their top, the valence bands have maxima at the zone-boundary point k = (0.5, 0, −0.5) (one valley), at the zone-boundary point k = (0, 0, 0.5) (one valley, 0.05 eV lower), at Γ (one valley, 0.11 eV lower), at Γ (one valley, 0.15 eV lower) and further off at other points. Here k is in the reciprocal axes of the conventional cell. Valleys with a barrier of under 15 meV between them count as one.", "The highest power factor is sought among the dopings of 10¹⁷ to 10²¹ per cm³ that give the coefficient the carriers' own sign, and leave the Fermi level within 0.5 eV of the gap. At 300, 600 and 900 K it is still rising at one of those limits."]}, "run_times": {"this_property": ["r²SCAN+SOC single point with band energies, 4 runs (16 atoms, 36 k-points): from 15 s (bands at 6 k-points) to 47 s (bands at 84 k-points) on 16 vCPUs, summing to 1.9 min.", "Gaussian-process model of a hybrid's correction to the bands, 3 runs: 1 to 2 s each on 4 vCPUs (AMD EPYC), summing to 4 s.", "HSE06+SOC single point with band energies, 2 runs (16 atoms, 12 k-points, light settings): 80 s (bands at 12 k-points) and 95 s (bands at 18 k-points) on 16 vCPUs (AMD EPYC).", "BoltzTraP2, band interpolation and Boltzmann transport (16 atoms, 16 bands, 133 irreducible k-points): 6 s on 4 vCPUs (AMD EPYC).", "BoltzTraP2, band interpolation and search for valleys (16 atoms, 16 bands, 133 irreducible k-points): 3 s on 4 vCPUs (AMD EPYC).", "Together these used 78 vCPU-minutes."]}}